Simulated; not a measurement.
{"material": "amorphous SiO₂/largely crystalline HfO₂ with an oxide layer of Be, at 3.6×10¹⁴ cations/cm²", "family": "thinner and thicker dipole layers between amorphous silica and largely crystalline hafnia", "design": {"dopant": "Be", "codopant": null, "share": 50, "cations": 4}, "added_cations_1e14_per_cm2": {"Be": 3.63}, "method": "Learned potentials made this structure. NEP89 quenched the two films, and PET-MAD relaxed them, and then, with every mass set to 25 u, melted the middle of the stack at 5000 K, held it at 3200 K for 4.5 ps, cooled it to 1400 K in 9 ps and then to 100 K, and relaxed it. r²SCAN at 500 eV (PAW, Γ point, dipole correction) then relaxed it for up to 12 steps, towards 0.12 eV/Å. Atoms tagged 0 stayed where the potentials put them, and those tagged 2 moved as one body. The undoped stacks' and crystalline oxides' values were calculated beforehand in the DFT code, with the same PAW files. A threshold shift is the vacuum step of a blank, which is the same stack with a layer of HfO₂, less this stack's. The blank's layer has as many cations as this one. What HSE06 adds to the blank is taken from a blank with eight. No cell was tested for whether bonds still join the silica to the hafnia.", "check_against_measurements": "At this dose the method failed its check. With La, Al and Y, mean shifts from the blank were 0.165 V off, where predicting no shift gives 0.166, though the three came out in the measured order. From the stack with no layer, which wasn't the check's zero, they were 0.05 V off. The measured values were interpolated or scaled from other doses, and the other elements and quantities are unchecked at this one. No measured shift was compared for Be.", "limits": "There is no silicon channel, gate metal or fixed charge, and the layer was put at the interface by hand. The potentials have no explicit long-range electrostatics. PET-MAD's energies favour large dipoles more than r²SCAN's do, so it probably exaggerates differences between layers. The slab's free faces can set its gap. The melt's height is fixed by an assumed volume for each oxide, which the added thickness mostly repeats.", "note": "This is one small glass. Its step scatters from glass to glass by 0.6 to 1.2 V, depending on the layer, so only the mean of many is a prediction. A state's shares are as the DFT code divides it among the atoms, and another division would give other shares.", "zero_of_the_shifts": "The blank only adds HfO₂ to HfO₂, which should shift nothing, yet its vacuum step lies 0.21 ± 0.05 V from that of the stack with no layer, for an unknown cause. So the zero of these shifts is unsure by about that much, and those from the blank were mostly more negative than the measured ones.", "threshold_shift_of_all_cells_V": {"mean": 0.007, "standard_error": 0.064, "cells": 128, "mean_from_the_stack_with_no_layer": 0.22}, "r2SCAN": {"vacuum_step_hafnia_less_silica_eV": 0.051, "slab_gap_eV": 4.189, "highest_filled_state_shares": {"Si": 0.0, "O": 0.95, "Hf": 0.05, "Be": 0.0}, "lowest_empty_state_shares": {"Si": 0.3, "O": 0.66, "Hf": 0.03, "Be": 0.0}, "threshold_shift_V": -0.739, "largest_force_left_eV_per_angstrom": 0.113, "dopants": {"Be": {"effective_coordination_number": 3.11, "oxygen_bond_angstrom": 1.574, "share_of_its_oxygens_on_Si": 0.5, "share_of_its_oxygens_on_Hf": 0.58}}, "Si_O_Si_bridges": 43, "oxygens_on_one_Si": 9, "O_O_bonds": 0}, "structure_from_the_learned_potentials": {"cell_angstrom": [10.5, 10.5, 27.0], "elements": "Si O O O O O O O O O Si O Si O O Si Si Si O O O O Si O O O O O Si O O Si O O O Si Si O O O O O O O O Si O Si O O Si Si Si O Si Si Si Si O O Si O O Si O O O Si O O Si O O O Hf Hf Hf O O Hf Hf O O O O Hf O O O Hf O O Hf O O O Hf O O Hf Hf Hf O Hf O O O O Hf O Hf O O O Hf Hf O O O O Hf O Hf O Hf O O O O Hf O O O O O O O Hf O O O O Hf Hf Be Be O Be O O Be O", "tags": "10111111100010110000100100100100111111000100100010111111100011001100011121121111111122221112121212122121122122222111212221212212122211211121122211111111", "positions_angstrom": [[7.534, 4.474, 13.247], [1.604, 3.578, 8.545], [8.902, 1.646, 9.59], [2.85, 0.742, 12.32], [7.758, 4.966, 11.672], [8.133, 9.619, 9.691], [7.493, 10.24, 12.208], [5.046, 5.284, 10.745], [5.642, 9.33, 10.45], [5.848, 6.997, 8.908], [1.526, 3.075, 7.012], [8.261, 9.441, 5.281], [10.142, 1.529, 10.627], [1.726, 1.472, 6.947], [9.721, 6.589, 11.972], [9.574, 6.625, 13.603], [8.939, 3.014, 5.927], [4.393, 4.19, 6.954], [9.164, 0.213, 7.404], [5.529, 4.785, 5.896], [4.756, 1.298, 10.356], [5.599, 0.946, 6.11], [9.341, 0.075, 5.786], [3.128, 6.554, 14.759], [7.541, 5.536, 7.465], [2.897, 3.779, 6.348], [2.738, 2.86, 10.659], [0.413, 10.182, 5.524], [8.28, 0.438, 8.724], [2.216, 7.349, 12.352], [4.138, 5.215, 8.187], [7.196, 8.347, 5.913], [0.208, 3.07, 10.721], [7.37, 7.696, 11.482], [1.18, 8.242, 10.108], [3.355, 7.632, 13.556], [1.491, 9.67, 9.392], [5.851, 4.651, 13.301], [1.435, 9.415, 7.764], [3.192, 10.084, 5.876], [8.231, 4.339, 5.224], [1.834, 2.729, 14.125], [5.116, 2.912, 7.65], [6.744, 0.899, 8.439], [8.478, 6.521, 9.554], [7.1, 5.345, 5.906], [7.702, 2.66, 6.951], [7.386, 6.855, 8.409], [3.526, 4.566, 12.8], [7.171, 6.848, 5.225], [1.51, 3.809, 10.132], [4.608, 6.127, 9.427], [3.24, 1.374, 10.947], [7.858, 3.019, 13.776], [4.706, 10.325, 9.659], [8.319, 6.418, 11.157], [7.199, 9.26, 11.022], [1.708, 10.411, 6.508], [7.702, 8.119, 7.442], [9.097, 1.572, 5.135], [4.786, 5.488, 12.323], [1.58, 5.405, 10.55], [4.488, 10.1, 8.105], [6.295, 1.896, 7.248], [2.979, 10.308, 9.984], [9.495, 8.146, 14.087], [5.653, 8.899, 5.931], [4.717, 10.113, 6.496], [10.487, 3.394, 6.438], [0.643, 0.464, 9.82], [2.037, 6.995, 10.764], [3.426, 7.121, 9.911], [4.625, 6.012, 21.864], [8.247, 5.728, 14.043], [4.8, 5.933, 16.287], [6.064, 9.515, 20.338], [2.793, 1.03, 14.274], [6.026, 7.416, 15.932], [3.445, 9.13, 14.175], [7.633, 0.609, 17.651], [2.012, 7.706, 17.673], [4.699, 7.04, 12.77], [6.12, 4.276, 16.225], [6.072, 6.006, 18.172], [2.183, 6.014, 21.813], [0.814, 2.514, 20.332], [9.876, 9.513, 21.864], [4.949, 0.764, 20.047], [0.867, 5.914, 18.227], [9.838, 9.534, 15.467], [0.463, 7.739, 16.333], [10.198, 7.764, 20.05], [5.114, 2.366, 16.171], [4.95, 7.762, 20.051], [3.551, 8.466, 16.82], [10.199, 4.264, 20.048], [2.042, 4.664, 14.352], [2.183, 2.514, 21.806], [9.635, 0.734, 17.215], [8.73, 4.262, 21.441], [6.067, 2.513, 20.343], [7.476, 4.392, 17.704], [9.876, 6.013, 21.864], [7.093, 7.8, 17.539], [6.945, 1.383, 15.882], [4.949, 4.262, 20.05], [2.225, 0.761, 19.851], [9.884, 0.94, 12.048], [0.815, 6.014, 20.338], [2.184, 9.517, 21.811], [3.477, 4.261, 21.439], [7.434, 2.516, 21.82], [7.477, 4.259, 19.857], [1.188, 0.206, 15.526], [2.443, 4.107, 17.834], [10.212, 5.703, 16.557], [7.477, 0.769, 19.857], [1.037, 2.618, 18.238], [7.476, 7.763, 19.856], [4.624, 9.512, 21.862], [3.477, 0.762, 21.436], [6.611, 2.449, 18.137], [6.064, 6.012, 20.34], [3.362, 5.934, 17.655], [3.478, 7.762, 21.44], [7.434, 9.517, 21.811], [6.35, 9.624, 18.219], [2.227, 4.265, 19.852], [1.114, 9.484, 18.254], [8.729, 7.763, 21.44], [9.878, 2.512, 21.861], [10.198, 0.763, 20.046], [0.247, 5.765, 14.345], [8.513, 6.357, 17.435], [4.625, 2.511, 21.865], [8.874, 0.472, 14.385], [3.928, 0.526, 15.939], [1.063, 0.794, 17.472], [7.434, 6.014, 21.813], [3.802, 2.746, 17.603], [1.348, 4.443, 16.196], [2.227, 7.763, 19.856], [0.814, 9.514, 20.336], [8.73, 0.763, 21.441], [8.749, 0.337, 12.826], [4.498, 3.702, 13.89], [8.313, 9.201, 16.683], [7.928, 1.713, 14.667], [9.137, 4.002, 16.797], [4.574, 2.187, 14.157], [3.825, 9.464, 15.742], [3.898, 4.239, 15.314]]}, "structure_after_r2SCAN": {"cell_angstrom": [10.5, 10.5, 27.0], "elements": "Si O O O O O O O O O Si O Si O O Si Si Si O O O O Si O O O O O Si O O Si O O O Si Si O O O O O O O O Si O Si O O Si Si Si O Si Si Si Si O O Si O O Si O O O Si O O Si O O O Hf Hf Hf O O Hf Hf O O O O Hf O O O Hf O O Hf O O O Hf O O Hf Hf Hf O Hf O O O O Hf O Hf O O O Hf Hf O O O O Hf O Hf O Hf O O O O Hf O O O O O O O Hf O O O O Hf Hf Be Be O Be O O Be O", "tags": "10111111100010110000100100100100111111000100100010111111100011001100011121121111111122221112121212122121122122222111212221212212122211211121122211111111", "positions_angstrom": [[7.473, 4.606, 13.28], [1.604, 3.578, 8.545], [8.907, 1.662, 9.562], [2.782, 0.824, 12.324], [7.734, 5.039, 11.695], [8.121, 9.632, 9.697], [7.423, 10.317, 12.189], [5.01, 5.344, 10.768], [5.612, 9.335, 10.442], [5.848, 6.997, 8.908], [1.526, 3.075, 7.012], [8.261, 9.441, 5.281], [10.125, 1.539, 10.624], [1.726, 1.472, 6.947], [9.684, 6.71, 11.978], [9.499, 6.801, 13.605], [8.939, 3.014, 5.927], [4.393, 4.19, 6.954], [9.164, 0.213, 7.404], [5.529, 4.785, 5.896], [4.734, 1.298, 10.352], [5.599, 0.946, 6.11], [9.341, 0.075, 5.786], [3.042, 6.689, 14.746], [7.541, 5.536, 7.465], [2.897, 3.779, 6.348], [2.758, 2.909, 10.642], [0.413, 10.182, 5.524], [8.28, 0.438, 8.724], [2.184, 7.42, 12.318], [4.138, 5.215, 8.187], [7.196, 8.347, 5.913], [0.212, 3.07, 10.71], [7.326, 7.744, 11.48], [1.132, 8.249, 10.081], [3.304, 7.749, 13.54], [1.471, 9.678, 9.395], [5.795, 4.781, 13.326], [1.435, 9.415, 7.764], [3.192, 10.084, 5.876], [8.231, 4.339, 5.224], [1.735, 2.872, 14.11], [5.116, 2.912, 7.65], [6.744, 0.899, 8.439], [8.47, 6.548, 9.562], [7.1, 5.345, 5.906], [7.702, 2.66, 6.951], [7.386, 6.855, 8.409], [3.458, 4.7, 12.816], [7.171, 6.848, 5.225], [1.504, 3.829, 10.131], [4.589, 6.148, 9.425], [3.233, 1.42, 10.96], [7.809, 3.16, 13.819], [4.659, 10.322, 9.668], [8.292, 6.482, 11.168], [7.164, 9.304, 11.024], [1.708, 10.411, 6.508], [7.702, 8.119, 7.442], [9.097, 1.572, 5.135], [4.733, 5.595, 12.34], [1.55, 5.428, 10.536], [4.488, 10.1, 8.105], [6.295, 1.896, 7.248], [2.957, 10.298, 9.996], [9.404, 8.324, 14.072], [5.653, 8.899, 5.931], [4.717, 10.113, 6.496], [10.487, 3.394, 6.438], [0.633, 0.476, 9.818], [2.006, 7.02, 10.744], [3.387, 7.14, 9.867], [4.412, 6.203, 21.869], [8.171, 5.894, 14.043], [4.653, 6.1, 16.32], [5.85, 9.706, 20.342], [2.712, 1.188, 14.281], [5.84, 7.608, 15.951], [3.378, 9.245, 14.149], [7.489, 0.773, 17.661], [1.832, 7.888, 17.69], [4.652, 7.156, 12.76], [6.001, 4.456, 16.226], [5.891, 6.188, 18.175], [1.97, 6.205, 21.817], [0.6, 2.705, 20.337], [9.662, 9.705, 21.868], [4.736, 0.956, 20.051], [0.672, 6.088, 18.225], [9.731, 9.684, 15.521], [0.297, 7.906, 16.338], [9.984, 7.955, 20.054], [4.991, 2.533, 16.215], [4.737, 7.954, 20.055], [3.344, 8.651, 16.818], [9.986, 4.456, 20.053], [1.94, 4.805, 14.374], [1.97, 2.705, 21.81], [9.496, 0.886, 17.206], [8.516, 4.453, 21.446], [5.853, 2.705, 20.347], [7.326, 4.582, 17.716], [9.662, 6.204, 21.868], [6.926, 7.988, 17.544], [6.835, 1.548, 15.89], [4.736, 4.454, 20.054], [2.011, 0.952, 19.855], [9.834, 0.946, 12.035], [0.601, 6.206, 20.342], [1.97, 9.708, 21.815], [3.264, 4.452, 21.443], [7.221, 2.708, 21.824], [7.264, 4.45, 19.862], [1.096, 0.372, 15.565], [2.268, 4.275, 17.856], [10.049, 5.86, 16.558], [7.263, 0.96, 19.862], [0.844, 2.813, 18.243], [7.263, 7.954, 19.861], [4.411, 9.704, 21.866], [3.264, 0.953, 21.44], [6.408, 2.623, 18.121], [5.85, 6.204, 20.344], [3.177, 6.104, 17.65], [3.265, 7.953, 21.444], [7.22, 9.708, 21.815], [6.181, 9.811, 18.213], [2.014, 4.456, 19.856], [0.91, 9.66, 18.258], [8.515, 7.954, 21.444], [9.664, 2.703, 21.866], [9.984, 0.954, 20.05], [0.166, 5.943, 14.347], [8.344, 6.523, 17.427], [4.411, 2.702, 21.869], [8.76, 0.605, 14.384], [3.853, 0.662, 15.924], [0.924, 0.979, 17.502], [7.221, 6.206, 21.817], [3.601, 2.89, 17.586], [1.212, 4.616, 16.195], [2.013, 7.954, 19.86], [0.601, 9.705, 20.341], [8.516, 0.954, 21.445], [8.67, 0.408, 12.836], [4.399, 3.861, 13.922], [8.171, 9.363, 16.704], [7.835, 1.848, 14.69], [8.98, 4.167, 16.805], [4.478, 2.352, 14.174], [3.716, 9.601, 15.723], [3.78, 4.387, 15.333]]}, "run_times": ["melt and quench of 2 cells with the learned potential PET-MAD, 64 runs (152 atoms): 2,042 to 4,110 s each on 4 vCPUs (AMD EPYC, Intel Xeon).", "r²SCAN relaxation, 128 runs (152 atoms): 95 to 919 s each on 16 vCPUs (AMD EPYC, Intel Xeon).", "HSE06 single point, 4 runs (152 atoms): 384 to 696 s each on 16 vCPUs (AMD EPYC, Intel Xeon)."]}